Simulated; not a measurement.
{"formula": "LiCe2MnS5", "space_group": "Cmc2_1", "property": "magnetic moments under pressure", "method": {"name": "r²SCAN, from cells of slightly less and more volume with the shape and atoms relaxed, at 0 K", "program": "dft", "known_error": "In our tests of r²SCAN on three strongly magnetic metals, the net moment's fall with pressure was within 12% of the measured one in two of them, but three times too small in YFe₂, and in 29 crystals whose d ln m/d ln V was 1 or more, another meta-GGA found no magnetic order in half, and typically differed by a factor of two in the rest."}, "notes": ["The remaining notes are on the crystal's structure and ground state.", "r²SCAN leaves the 4f electron of trivalent Ce at the Fermi level, which can make an insulator a metal. A partly filled 4f shell has several states in r²SCAN, and a calculation can end in one that is up to 0.1 eV per atom above the lowest.", "Without a U, r²SCAN can turn an insulating sulfide or selenide with moments into a metal, as r²SCAN did GaV₄S₈ in our tests, though most such metals had no gap in HSE06 either.", "r²SCAN can give a metal moments that are too large, or that the real one lacks, and can choose the wrong order."], "caution": "Some of these results are doubtful; see the notes after them.", "values": {"log_moment_slope_with_log_volume": 0.35, "hydrostatic_bulk_modulus_GPa": 63.3}, "structure": {"cell": {"a": 3.99, "b": 16.915, "c": 10.8}, "sites": [["Li", "4a", 0, 0.221, 0], ["Ce", "4a", 0, 0.1128, 0.305], ["Ce", "4a", 0, 0.1253, 0.688], ["Mn", "4a", 0, 0.4096, 0.4859], ["S", "4a", 0, 0.032, 0.0583], ["S", "4a", 0, 0.2986, 0.3445], ["S", "4a", 0, 0.3133, 0.6498], ["S", "4a", 0, 0.3582, 1.0003], ["S", "4a", 0, 0.4825, 0.2984]], "relaxed_in": "r²SCAN", "starting_structure": "a calculated one from the Alexandria database"}, "ground_state": {"method": "r²SCAN", "program": "dft", "energy_above_hull_meV_per_atom": 2, "magnetic_order": "antiferromagnetic"}, "notes_on_the_results": {"notes": ["With 2% less and more volume (steps of 0.02 in ln V), and the shape and atoms relaxed, in the same magnetic order, the pressure changes by +1.35 and −1.19 GPa, which is a bulk modulus of 63.3 GPa. Each 1% of volume changes a by 0.18%, b by 0.56% and c by 0.26%.", "The integral of the spin density's size, which is 0.70 μB per atom, changes by −0.72% when squeezed and by +0.68% when stretched, so d ln m/d ln V is 0.35.", "Its elastic constants didn't settle whether the structure is mechanically stable, and these results are for it with its symmetry kept.", "The remaining notes are on the crystal's structure and ground state.", "In its magnetic order, a distortion shifts atoms by up to 0.02 Å, which is averaged out in the structure that is given."]}, "run_times": {"this_property": ["r²SCAN relaxation in a fixed cell, with its SCF unconverged, 9 runs (36 atoms, 126 k-points, spin-polarised): 8.3 to 25 min each on 16 vCPUs, summing to 2.5 h.", "r²SCAN relaxation in a fixed cell, 9 runs (36 atoms, 126 k-points, spin-polarised): from 49 min (3 steps) to 1.9 h (8 steps) on 32 vCPUs (Intel Xeon), summing to 12 h.", "Together these used 432 vCPU-hours."]}}